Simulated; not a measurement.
{"material": "amorphous SiO₂/largely crystalline HfO₂ with an oxide layer of 75% Nb and 25% Ca", "family": "dipole layers between amorphous silica and largely crystalline hafnia", "design": {"dopant": "Ca", "codopant": "Nb", "share": 75}, "added_cations_1e14_per_cm2": {"Ca": 1.81, "Nb": 5.44}, "method": "Learned potentials made this structure. NEP89 quenched the two films, and PET-MAD relaxed them, and then, with every mass set to 25 u, melted the middle of the stack at 5000 K, held it at 3200 K for 4.5 ps, cooled it to 1400 K in 9 ps and then to 100 K, and relaxed it. r²SCAN in our DFT code at 500 eV (PAW, Γ point, dipole correction) then relaxed it for up to 12 steps, towards 0.12 eV/Å. Atoms tagged 0 stayed where the potentials put them, and those tagged 2 moved as one body. The undoped stacks' and crystalline oxides' values were calculated beforehand in our DFT code, with the same PAW files. A threshold shift is the vacuum step of a blank, which is the same stack with a layer of HfO₂, less this stack's.", "check_against_measurements": {"summary": "This method missed its check against measured shifts twice. At first, against the stack with no layer, only three of La, Al, Y, Mg and Sc had the right sign, where four were asked. The blank was brought in after that, and Ti, Ta, Sr and three lanthanides were tried, the last with Y standing in for them in the melt. Differences between layers were then 0.32 V off (root mean square), where 0.25 was allowed and predicting no change gives 0.44. Against the blank, ten of the 11 shifts were too negative, and two of the three measured as positive weren't reproduced. The most negative shift was about twice the largest reported for it, and for the four new elements with negative measured shifts, differences were no better than predicting none. So the check supports a large change's direction, and not its size. Most measured doses are unknown, and two values are inferred from abstracts. The other elements, and the gap, thickness and energy, are unchecked.", "properties": {"threshold shift": {"bar": "missed, with differences between layers 0.32 V off, where 0.25 was allowed and predicting no change gives 0.44, and two of three measured positive shifts not reproduced", "least_change_taken_as_resolved": "0.75 V"}}}, "limits": "There is no silicon channel, gate metal or fixed charge, and the layer was put at the interface by hand. The potentials have no explicit long-range electrostatics. PET-MAD's energies favour large dipoles more than r²SCAN's do, so it probably exaggerates differences between layers. The slab's free faces can set its gap. The melt's height is fixed by an assumed volume for each oxide, which the added thickness mostly repeats.", "zero_of_the_shifts": "The blank only adds HfO₂ to HfO₂, which should shift nothing, yet its vacuum step lies 0.26 ± 0.05 V from that of the stack with no layer, for an unknown cause. So the zero of these shifts is unsure by about that much, and those from the blank were mostly more negative than the measured ones.", "cells": 126, "threshold_shift_V": {"mean": -0.289, "standard_error": 0.073}, "added_thickness_angstrom": {"mean": 3.049, "standard_error": 0.021}, "slab_gap_r2SCAN_plus_HSE06_opening_eV": {"mean": 4.162, "standard_error": 0.052}, "energy_per_cation_from_crystalline_oxide_eV": {"mean": -0.286, "standard_error": 0.031}, "single_cells_shifts_V": [0.52, -1.96, -0.5, -0.88, -0.82, -1.37, -1.32, -1.75, 0.41, -0.57, -2.02, -0.42, 1.19, 0.68, -0.42, -0.51, -1.54, 0.69, 0.16, 1.36, -0.14, 0.4, 0.2, -0.14, 0.08, -0.56, 0.42, 0.85, -0.07, 1.99, -1.54, -0.43, 0.33, -2.06, -0.64, -0.56, -0.5, 0.17, -1.01, -0.73, 0.54, 0.06, -0.49, -0.7, 0.8, 0.23, 0.3, 0.24, 0.55, 1.48, -1.36, -1.3, 0.27, -1.49, -0.78, -2.22, -0.52, -0.97, -0.28, -0.27, -0.34, 0.26, 0.05, -1.43, 0.15, -0.49, -0.04, -0.36, -1.52, -0.67, 1.27, 0.13, -0.52, -0.93, -0.7, -0.88, -0.6, -0.15, -0.62, 0.33, 0.35, -0.62, -1.39, -1.62, 1.75, -0.33, 1.19, -0.83, -0.4, -0.69, 0.65, 0.19, 0.73, -0.42, 0.94, -1.22, 0.82, -0.55, -0.38, -0.71, -0.45, -0.16, 0.06, 0.34, -0.82, -0.35, 0.4, 0.44, -0.24, -0.36, -1.3, -0.75, -0.42, -0.68, -0.25, -1.77, 0.3, -1.06, -0.11, -0.97, -0.27, 0.48, -0.75, -0.14, 0.76, 0.23], "report": "Means over 126 cells, each ± its standard error. Learned potentials melted, quenched and relaxed them, and r²SCAN relaxed their middles further.\nLeft out: 2 because the gap was under 0.2 eV.\nThreshold shift from the blank: −0.29 ± 0.07 V. Single cells scatter by 0.82 V, with quartiles of −0.74, −0.36 and +0.27 V.\nThat is a dipole of −0.11 ± 0.03 D for each added cation, counted positive where the hafnia's side is positive.\nFrom the stack with no layer, the shift would be −0.03 ± 0.08 V. The check against measurements didn't settle which zero is better.\nFormal ionic charges on the same atoms, with no electronic screening, would give −0.27 ± 0.32 V from the blank.\nIn 3 of the cells, HSE06 at fixed atoms moves the shift by −0.03 ± 0.03 V. That isn't included.\nNo measured shift was compared for Ca.\nNo measured shift was compared for Nb.\nCa: effective coordination number 4.9, with Ca–O bonds of 2.35 Å. Of its oxygens, 35% also bind Si and 43% Hf. Its depths have a standard deviation of 1.9 Å.\nNb: effective coordination number 4.7, with Nb–O bonds of 1.92 Å. Of its oxygens, 23% also bind Si and 55% Hf. Its depths have a standard deviation of 1.7 Å.\nAgainst the stack with no layer, Si–O–Si bridges change by −0.3 ± 0.2 a cell, and oxygens on just one Si by +0.7 ± 0.4. Against the blank, whose HfO₂ itself opens about two bridges, they change by +1.8 ± 0.2 and −3.4 ± 0.4.\nThickness added to the stack with no layer: +3.05 ± 0.02 Å. The melt was held 2.92 Å taller, by an assumed 40.2 Å³ for each added cation with its oxygen, so this thickness mostly repeats an input.\nGap of the whole slab: 4.16 ± 0.05 eV, against 5.09 in the blank. It is r²SCAN's mean of 3.05 eV, plus the 1.11 eV that HSE06 adds in 3 of the cells.\nIn r²SCAN the highest filled state lies 95% on O, with 33% in the two unmelted outer layers. In r²SCAN the lowest empty state lies 64% on Nb, 32% on O, with 1% in the two unmelted outer layers. A state's shares are as our DFT code divides it among the atoms, and another division would give other shares.\nEnergy to take in a cation from CaO (space group 225, relaxed in r²SCAN in VASP) and Nb₂O₅ (space group 15, relaxed in r²SCAN in VASP): −0.29 ± 0.03 eV. It includes what the fast quench leaves in the glass.\nr²SCAN's root mean square force on the melted atoms was 0.19 eV/Å before it relaxed them. The largest force left in a cell has a median of 0.10 eV/Å, and is at most 1.28.", "run_times": ["melt and quench of 2 cells with the learned potential PET-MAD, 64 runs (169 atoms): 3,051 to 6,367 s each on 4 vCPUs (AMD EPYC).", "r²SCAN relaxation in our DFT code, 128 runs (169 atoms): 98 to 828 s each on 16 vCPUs (AMD EPYC, Intel Xeon).", "HSE06 single point in our DFT code, 3 runs (169 atoms): 492 to 898 s each on 16 vCPUs (AMD EPYC, Intel Xeon)."]}